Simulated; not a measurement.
{"formula": "LiFePO4", "space_group": "Pnma", "property": "the electronic and static permittivities, Born charges and optical vibrations at Γ", "method": {"name": "the dielectric response, starting from the crystal as relaxed in r²SCANh", "program": "our DFT code", "run_in": "PBEsol+U", "as_run": ["Perturbation theory here doesn't take r²SCANh with spin, so the crystal was relaxed again in PBEsol+U, with a U of 3.5 eV on Fe. Its cell is then 1.0% larger, and its gap on the k-mesh is 3.25 eV."], "in_general": "Perturbation theory gives the electronic permittivity and Born charges, without dispersion corrections. Where it can't take the ground state's functional, the crystal is relaxed in another. Harmonic vibrations give the ions' part. Against measurements, r²SCAN's electronic permittivity was typically 5% off (HSE06's 2%), at worst 31% high or 66% low, and the top frequency 3%. Across 120 crystals, r²SCAN's static permittivity was typically 4% off below 20, and 21% above. Our DFT code gives the electrons' response and force constants. A repeat uses VASP. Our own scripts take slopes where VASP gives only forces or Berry phases, impose symmetry and sum rules, find the modes, and apply Gonze and Lee's formulas.", "caveats": ["In our tests on other crystals, without a U, PBEsol's electronic permittivity was typically 10% above measurement, and more at narrow gaps."]}, "notes": ["Our DFT code calculated the response to a field and the vibrations at Γ by perturbation theory in PBEsol+U, for the relaxed crystal, in its magnetic order."], "values": {"electronic_permittivity": 3.24, "static_permittivity": 8.8, "refractive_index": 1.799, "birefringence": 0.024, "lowest_optical_vibration_at_Γ_in_cm⁻¹": 83, "highest_vibration_at_Γ_without_the_longitudinal_shift_in_cm⁻¹": 1102, "highest_vibration_at_Γ_with_the_longitudinal_shift_in_cm⁻¹": 1137}, "structure": {"cell": {"a": 10.269, "b": 5.982, "c": 4.667}, "sites": [["Li", "4a", 0, 0, 0], ["Fe", "4c", 0.2184, 0.25, 0.4729], ["P", "4c", 0.4056, 0.25, 0.919], ["O", "4c", 0.0435, 0.25, 0.7085], ["O", "4c", 0.405, 0.25, 0.2445], ["O", "8d", 0.166, 0.5458, 0.2868]], "relaxed_in": "r²SCANh", "starting_structure": "a measured one from the Crystallography Open Database"}, "notes_on_the_results": {"notes": ["Perturbation theory here doesn't take r²SCANh with spin, so the crystal was relaxed again in PBEsol+U, with a U of 3.5 eV on Fe. Its cell is then 1.0% larger, and its gap on the k-mesh is 3.25 eV. In our tests on other crystals, without a U, PBEsol's electronic permittivity was typically 10% above measurement, and more at narrow gaps.", "Electronic permittivity ε∞, with the ions held: 3.24 along a, 3.28 along b and 3.19 along c, with a mean of 3.24. Well below the gap and above the vibrations, the mean gives a refractive index of 1.799, and the birefringence is 0.024.", "Born charges in e, as means over directions: Li +1.12 (principal values +0.84, +1.17 and +1.35), Fe +2.39 (principal values +2.06, +2.50 and +2.60), P +3.44, O1 −1.70 (principal values −2.46, −1.37 and −1.27), O2 −1.64 (principal values −2.41, −1.34 and −1.19), O3 −1.80 (principal values −2.58, −1.67 and −1.16).", "Static permittivity, with the ions free and the cell held: 9.33 along a, 8.74 along b and 8.30 along c, with a mean of 8.79. Of the 5.56 that the ions add to the mean, 1.27 comes from the vibration at 226 cm⁻¹ (kinetic energy 50% Li, 27% O and 16% Fe), 0.60 from that at 343 cm⁻¹ (50% Li and 40% O) and 0.52 from that at 185 cm⁻¹ (69% O and 24% Fe). The polar vibrations' mean frequency, weighted by what each adds and taken over inverse squares, is 263 cm⁻¹.", "Optical vibrations at Γ, without the longitudinal shift, run from 83 to 1102 cm⁻¹, and number 81. The lowest one's kinetic energy is 44% O, 24% P and 22% Fe, and the highest one's 56% O and 42% P. With the field that a long polar wave brings, the highest frequency in any direction is 1137 cm⁻¹."]}, "run_times": {"this_calculation": ["Our DFT code, PBEsol+U single point, 2 runs (28 atoms, 36 k-points, spin-polarised): 66 to 75 s each on 4 vCPUs (Intel Xeon).", "Our DFT code, PBEsol+U single point (28 atoms, 140 k-points, spin-polarised): 54 s on 16 vCPUs (Intel Xeon).", "Our DFT code, PBEsol+U search for the lowest filling of the orbitals (28 atoms, 18 k-points, spin-polarised, light settings): 1.9 min on 4 vCPUs (Intel Xeon).", "Our DFT code, PBEsol+U relaxation (28 atoms, 36 k-points, spin-polarised, 7 steps): 1.9 min on 16 vCPUs (AMD EPYC).", "Our DFT code, PBEsol+U single point with band energies, 2 runs (28 atoms, 140 k-points, spin-polarised): 50 s (bands at 73 k-points) and 60 s (bands at 15 k-points) on 16 vCPUs.", "Our DFT code, PBEsol+U DFPT Γ-point phonons, permittivity and Born charges with their ground state (28 atoms, 36 k-points, spin-polarised): 39 min on 16 vCPUs (Intel Xeon).", "Together these used 12 vCPU-hours."]}}